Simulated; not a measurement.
{"title": "Nb dissolved in Ni₂Al₃", "series": ["Guests in Ni₂Al₃, on the Al site", "Guests in Ni₂Al₃, on the Ni site", "Nb in intermetallic compounds, on a host atom's site"], "method": "Plane-wave PAW DFT in our DFT code, in a neutral periodic cell of the ideal crystal, of fixed size, at 0 K, with no zero-point energy or spin–orbit coupling. The learned potential PET-MAD-S 1.6 proposed starting structures, and gives none of the values. r²SCAN relaxed them with quicker settings: a 2×2×2 k-mesh, a smearing of 0.2 eV, coarser grids, larger cores for a host's late metals, and plane waves that fade out around 390 eV. r²SCAN's energies are single points at those structures, on a 6×6×6 mesh (interpolated from a coarser one) with that cutoff at 510 eV and a search for lower electronic and magnetic states, and are extrapolated from a smearing of 0.1 eV to none. PBEsol, RPBE and optB86b-vdW gave single points on the coarse mesh, with spin only where r²SCAN has moments and with those structures stretched to each one's own lattice, and take r²SCAN's correction for the mesh.", "definitions": "A solution energy is that of putting one guest atom in the crystal, and is positive where that costs energy. The guest comes from body-centred cubic Nb. A removed host atom goes to a reservoir at either of two limits. Each is where the host meets that pure element (face-centred cubic Ni; face-centred cubic Al) or, if that comes first, where the other element's vacancies cost nothing. Each method has its own limits, which are named as in r²SCAN. These are outer bounds, which ignore antisites, the host's other compounds and any that the guest would form. A relaxation volume is by how much the defect would swell the crystal at a fixed shape (which the bulk modulus also assumes), from the cell's pressure. The strain energy is roughly what that swelling would take off the solution energy, and hasn't been taken off. A route's highest saddle includes the making of any vacancy, and so is its activation energy in equilibrium, along its easiest direction. Routes and sites that aren't listed aren't compared, and may be lower.", "known_errors": "These solution energies haven't been checked against measurements. In compounds, activation energies were on average 51% off the measured ones, and 9 of 10 were too high. That misses our mark for the values. In tests, a final mesh 1.6 times as dense moved 9 solution energies by 0.03 eV on average (0.9% of their size, and 0.06 eV at most). Cells of twice the size moved 15 solution energies by 0.05 eV on average (1.4% of their size, and 0.19 eV at most). VASP in our DFT code's place moved 9 solution energies by 0.01 eV on average (0.3% of their size, and 0.03 eV at most).", "doubts": ["Some of these results are doubtful; see the notes after them."], "host": {"name": "Ni₂Al₃", "structure": "Ni₂Al₃ type", "space_group": "P-3m1 (164)", "r²SCAN lattice constants, Å": [4.005, 4.005, 4.869], "r²SCAN bulk modulus, GPa": 145, "supercell": "90 sites, at least 11.96 Å from their images", "formation energy, eV per atom": {"r²SCAN": -0.64, "PBEsol": -0.62, "RPBE": -0.6, "optB86b-vdW": -0.62}, "r²SCAN mean Bader charges, e": {"Ni": -2.75, "Al": 1.83}, "r²SCAN chemical potentials, in eV from the pure elements'": {"Ni-rich": {"Ni": 0.0, "Al": -1.06}, "Al-rich": {"Ni": -1.6, "Al": 0.0}}}, "sites": {"on the Ni site": {"solution energy, eV": {"against pure Ni": {"r²SCAN": 3.95, "PBEsol": 3.84, "RPBE": 3.51, "optB86b-vdW": 3.75}, "Ni-rich": {"r²SCAN": 3.95, "PBEsol": 3.84, "RPBE": 3.51, "optB86b-vdW": 3.75}, "Al-rich": {"r²SCAN": 2.36, "PBEsol": 2.29, "RPBE": 2.03, "optB86b-vdW": 2.2}}, "agreement": "r²SCAN, PBEsol, RPBE and optB86b-vdW put its value against pure Ni from 3.51 to 3.95 eV, a spread of 11% of r²SCAN's value.", "in r²SCAN": {"guest's nearest atoms' distances, Å": {"Al": [2.54, 2.57, 2.6, 2.6, 2.6, 2.71, 2.71, 2.71], "Ni": [2.66, 2.67, 2.67]}, "guest's moment, μB": 0.0, "relaxation volume, Å³": 16.0, "those distances in the perfect crystal, Å": {"Al": [2.42, 2.42, 2.42, 2.42, 2.44, 2.52, 2.52, 2.52], "Ni": [2.72, 2.72, 2.72]}, "guest's distance from the site, Å": 0.05, "largest move of a host atom, Å": 0.25, "strain energy of the fixed cell, eV": 0.1, "atoms around the guest (x y z from it, Å)": "Al 0.01 0.01 -2.54; Al 0.00 0.01 2.57; Al 0.00 -2.45 -0.88; Al -2.12 1.23 -0.87; Al 2.13 1.23 -0.86; Ni -1.98 -1.14 -1.36; Ni 1.99 -1.14 -1.36; Ni 0.00 2.30 -1.36; Al -2.13 -1.23 1.13; Al 2.14 -1.23 1.12; Al 0.00 2.46 1.12"}}, "on the Al site": {"solution energy, eV": {"against pure Al": {"r²SCAN": 1.69, "PBEsol": 1.7, "RPBE": 1.57, "optB86b-vdW": 1.71}, "Ni-rich": {"r²SCAN": 0.63, "PBEsol": 0.66, "RPBE": 0.58, "optB86b-vdW": 0.68}, "Al-rich": {"r²SCAN": 1.69, "PBEsol": 1.7, "RPBE": 1.57, "optB86b-vdW": 1.71}}, "agreement": "r²SCAN, PBEsol, RPBE and optB86b-vdW put its value against pure Al from 1.57 to 1.71 eV, a spread of 8% of r²SCAN's value.", "in r²SCAN": {"guest's nearest atoms' distances, Å": {"Ni": [2.44, 2.49, 2.49, 2.49, 2.49], "Al": [2.81, 2.81, 2.81, 2.92, 2.92, 2.92]}, "guest's Bader charge, e": 1.07, "guest's Bader volume, Å³": 15.0, "guest's moment, μB": 0.0, "relaxation volume, Å³": 5.9, "those distances in the perfect crystal, Å": {"Ni": [2.42, 2.44, 2.52, 2.52, 2.52], "Al": [2.73, 2.73, 2.73, 2.88, 2.88, 2.88]}, "guest's distance from the site, Å": 0.0, "largest move of a host atom, Å": 0.08, "strain energy of the fixed cell, eV": 0.01, "atoms around the guest (x y z from it, Å)": "Ni 0.00 0.00 2.44; Ni -1.98 1.14 -0.99; Ni 1.98 1.14 -0.99; Ni 0.00 -2.29 -0.99; Ni 0.00 0.00 -2.49; Al 2.07 1.19 1.48; Al -2.07 1.19 1.48; Al 0.00 -2.39 1.48; Al 0.00 2.34 -1.75; Al -2.02 -1.17 -1.75; Al 2.03 -1.17 -1.75", "each Wyckoff site's energy over the lowest, with the quicker settings, eV": [["1a", 0.14], ["2d", 0.0]]}}}, "compared": {"Ni-rich": {"lowest of these sites": {"r²SCAN": "Al site", "PBEsol": "Al site", "RPBE": "Al site", "optB86b-vdW": "Al site"}, "each route's highest saddle over the guest on its lowest site, eV": {"by Ni vacancies": {"r²SCAN": 6.35, "PBEsol": 6.07, "RPBE": 5.67, "optB86b-vdW": 5.88}, "by Al vacancies": {"r²SCAN": 2.74, "PBEsol": 2.51, "RPBE": 2.28, "optB86b-vdW": 2.34}}, "lowest of these routes": {"r²SCAN": "by Al vacancies", "PBEsol": "by Al vacancies", "RPBE": "by Al vacancies", "optB86b-vdW": "by Al vacancies"}}, "Al-rich": {"lowest of these sites": {"r²SCAN": "Al site", "PBEsol": "Al site", "RPBE": "Al site", "optB86b-vdW": "Al site"}, "each route's highest saddle over the guest on its lowest site, or in a pair with a vacancy where that lies lower, eV": {"by Ni vacancies": {"r²SCAN": 2.42, "PBEsol": 2.3, "RPBE": 2.11, "optB86b-vdW": 2.21}, "by Al vacancies": {"r²SCAN": 4.13, "PBEsol": 3.92, "RPBE": 3.68, "optB86b-vdW": 3.81}}, "such a pair's depth under the lowest site, with its vacancy paid for and with no clusters, eV": {"on Ni sites": {"r²SCAN": 0.33, "PBEsol": 0.37, "RPBE": 0.41, "optB86b-vdW": 0.44}}, "lowest of these routes": {"r²SCAN": "by Ni vacancies", "PBEsol": "by Ni vacancies", "RPBE": "by Ni vacancies", "optB86b-vdW": "by Ni vacancies"}}}, "notes_on_the_results": {"doubts": ["In r²SCAN the guest and a vacancy on the Ni sites still attract by 0.30 eV when 4.15 Å apart. If that comes from the cell's size, that site's solution, binding and activation energies are off by up to as much.", "The route by Ni vacancies has doubts, which its own record lists.", "The route by Al vacancies has doubts, which its own record lists."]}, "run_times": ["r²SCAN relaxation of the perfect supercell, in our DFT code (90 atoms): 26 s on 16 vCPUs (AMD EPYC).", "r²SCAN single points at the full cutoff, on the fine mesh with a search for lower electronic states, and on the coarse mesh, in our DFT code, 3 runs (90 atoms): 25 to 39 s each on one H100.", "single points in PBEsol, RPBE, optB86b-vdW, in our DFT code, 3 runs (90 atoms): 9 to 11 s each on one H100.", "relaxations of a reference crystal or molecule in each functional, in our DFT code, 8 runs (1 to 5 atoms): 6 to 34 s each on 8 vCPUs (AMD EPYC, Intel Xeon).", "a search for single sites' forms with the learned potential PET-MAD-S 1.6, which only proposes structures, 2 runs (90 atoms): 73 to 120 s each on 4 vCPUs (AMD EPYC).", "r²SCAN relaxations of one site, in our DFT code, 2 runs (90 atoms): 133 to 150 s each on 8 vCPUs (AMD EPYC 9755)."]}